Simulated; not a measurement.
{"title": "Dissociative adsorption, on bare Co(0001): SiHMe₃ dissociates at its bond to H", "sort": "dissociative adsorption", "process": "Steps of this sort occur in chemical vapour and atomic layer deposition. These molecules and this surface are one of many combinations that were calculated for comparison, and need not be a working process.", "equation": "SiHMe₃ → SiMe₃* + H*", "notation": "A star marks what is bound to the surface. Me is methyl.", "surface": "bare Co(0001)", "molecules": ["SiHMe₃, trimethylsilane"], "series": [{"series": "on several surfaces: SiHMe₃ dissociates at its bond to H", "what_changes": "the surface", "here": "bare Co(0001)"}, {"series": "on bare Co(0001): SiMe₃L dissociates at its bond to L", "what_changes": "the ligand L", "here": "H"}, {"series": "on bare Co(0001): a precursor of Si dissociates at its bond to H", "what_changes": "the rest of the precursor", "here": "SiHMe₃"}], "method": {"slab": "The slab was cut from the bulk crystal, with 4 atomic layers. The lowest 2 are held at the bulk's places. The cell has r²SCAN+rVV10's own lattice constants. For this record DFT relaxed all but the 32 held atoms of the slab's 64 (Co₆₄), in a periodic cell of 9.85 by 9.85 Å at 120° (0.84 nm²) that is 25 Å high.", "dft": "Plane-wave PAW DFT in our DFT code, with a cutoff of 510 eV (around which the plane waves fade out), a 3×3 mesh of k-points shifted from Γ by 0.5 and 0.5 of a step, Gaussian smearing of 0.2 eV and a dipole correction. Each gas is one molecule in a box, at the same cutoff. Structures were converged on r²SCAN+rVV10's own forces, to 0.03 eV/Å unless a doubt says otherwise, by our optimiser, in which a learned potential only chooses the next point. Each energy is then a single point with a search for lower electronic states, magnetic ones included. That search keeps the metal's magnetic order.", "search": "Paths were searched with the potential PET-OMat (PET-OMat-S 1.0, learned from PBE with spin), with D3(BJ) added. From 3 choices of reacting atoms it relaxed 207 poses with the bonds half made, tried to climb from 32 of them to saddles, and drove the bonds from 20 other starts, and found 19 paths, repeats included. The choices were of these sorts: over one Co atom; with the molecule's Si brought to a Co atom bonded to nine Co, and its H to a Co atom bonded to nine Co; with only the ligand brought to a Co atom bonded to nine Co. A second learned potential made 143 further searches for saddles and relaxed 200 poses of the adsorbed gas. 4 of the lowest paths were then tried in DFT. The record gives one that runs downhill from the gas if there is one, and otherwise the lowest, preferring those without side reactions. A lower path, or another reaction altogether, may exist. Any barrier between the gas and the path's start wasn't searched for in DFT.", "zero_point_terms": "They are harmonic, from the vibrations of 15 atoms at and around the reacting bonds, with all the others held. Each is for r²SCAN+rVV10's own states, and needn't suit a method whose value is between others."}, "known_errors": ["This sort of step missed our check against measurements. Against 10 barriers from the gas to the dissociation of H₂, CH₄ and NH₃ on elemental metals, derived from experiments, r²SCAN+rVV10 was off by 0.34 eV on average (55% of their mean size), and too low in 9. Of 24 differences over 0.3 eV between those cases, r²SCAN+rVV10 had the right sign in 24, and was off by 0.26 eV (35%) on average. Most of the references are for a rigid face, where ours relaxes. That of H₂ on Ru is on the way in from the gas, where ours is a later saddle. No precursor was checked.", "In 97 random steps of this kind, searched with one potential, a second search with twice the tries found a path more than 0.1 eV lower, or one with no barrier, in 16, where barriers averaged 0.9 eV. Three slower ones hadn't ended, and neither search can find a mechanism that wasn't among its routes.", "On our structures, mostly of non-metals, VASP's single points repeated 133 of r²SCAN+rVV10's barriers to 0.008 eV on average (1% of their mean size), and 159 reaction energies to 0.012 eV (1%). A finer k-mesh moved such values by under 0.01 eV on average (under 1%), and by 0.17 eV at most.", "Energies are electronic ones, extrapolated to no smearing, with no zero-point, thermal or entropy terms and no spin–orbit coupling. They hold for this slab and coverage, and the slab's size wasn't varied for this case."], "reacting_bonds": {"site_and_mechanism": "over one Co atom", "bonds_to_break": ["Si65–H66"], "pairs_that_the_search_drew_together": ["Si65–Co52", "H66–Co52"]}, "outcome": "No barrier was found along this path. DFT followed it downhill to the reacted state. It starts 0.25 eV below the reactants apart, with the gas's nearest atom 3.2 Å from one of the surface's.", "values": [{"quantity": "barrier from the path's start to its end", "definition": "No saddle was found, in r²SCAN+rVV10. The other methods didn't test that.", "eV": {"r²SCAN+rVV10": 0.0}}, {"quantity": "reaction energy", "definition": "The energy of the path's end less that of the reactants apart. It's negative where the step releases energy. The product is the minimum in which this path ends, and may not be the lowest.", "eV": {"r²SCAN+rVV10": -1.55, "rev-vdW-DF2": -1.26, "RPBE": -0.11}, "zero_point_term_to_add_eV": {"r²SCAN+rVV10": -0.02}}, {"quantity": "reaction energy to the lowest product found", "definition": "The same equation's energy, to the lowest product of a separate search over sites and conformers, which a learned potential proposed and DFT relaxed. No path to that product was calculated. This case's series take this value. Its route or site, before it relaxed: with only the ligand brought to a Co atom bonded to nine Co. In it Si65 is bonded to C67, C75, C71, Co50, Co54 and Co49; H66 is bonded to Co63, Co52 and Co64.", "eV": {"r²SCAN+rVV10": -1.63, "rev-vdW-DF2": -1.4, "RPBE": -0.21}}], "states": {"about": "All of these are r²SCAN+rVV10's, unless a key names another method. An atom's number is its place in the cell, and a bonded neighbour is any atom within about 1.3 times the sum of the covalent radii, which at a saddle can be a mere contact. Energies count from the surface before the step, with any arriving gas far away. Atoms' moments are Hirshfeld's. Where a molecule has no bound empty level, its LUMO is a state of its box. A d band's centre is taken from 10 eV below the Fermi level to 5 eV above. The dipole is the whole cell's, and is positive where its positive end is on top.", "in_order": [{"state": "the surface before the step", "is": "a minimum", "bonded_neighbours_Å": {"Co52": "9 Co at 2.39 to 2.46"}, "bader_charges_e": {"Co52": -0.02}, "moments_muB": {"cell": 114.57, "Co52": 1.8}, "work_function_eV": 5.11, "d_band_centres_from_the_fermi_level_eV": {"Co52": -1.72}, "cell's_moment_by_method_muB": {"r²SCAN+rVV10": 114.6, "rev-vdW-DF2": 106.6, "RPBE": 107.5}, "dipole_e_Å": 0.02}, {"state": "the arriving gas", "is": "a molecule of SiC₃H₁₀", "lengths_Å": {"Si65–H66": 1.49}, "bonded_neighbours_Å": {"Si65": "H66 1.49, C71 1.87, C75 1.87, C67 1.87", "H66": "Si65 1.49"}, "bader_charges_e": {"Si65": 2.9, "H66": -0.72}, "homo_lumo_gap_eV": {"r²SCAN+rVV10": 7.37}}, {"state": "the path's start", "is": "no minimum, but the point from which DFT's free relaxation began, as the potential's search placed it", "energy_eV": -0.25, "lengths_Å": {"Si65–H66": 1.5, "Si65–Co52": 4.61, "H66–Co52": 3.17}}, {"state": "the path's end", "is": "a minimum", "energy_eV": -1.55, "lengths_Å": {"Si65–H66": 3.01, "Si65–Co52": 2.64, "H66–Co52": 1.76}, "bonded_neighbours_Å": {"Co52": "H66 1.76, 9 Co at 2.44 to 2.49, Si65 2.64", "Si65": "C67 1.89, C75 1.89, C71 1.90, Co53 2.52, Co52 2.64, Co56 2.76", "H66": "Co63 1.72, Co51 1.74, Co52 1.76"}, "bader_charges_e": {"Co52": 0.08, "Si65": 2.1, "H66": -0.36, "sum over the atoms from the gas": -0.37}, "moments_muB": {"cell": 114.56, "Co52": 1.71, "Si65": -0.03, "H66": 0.0}, "work_function_eV": 4.43, "dipole_e_Å": 0.34, "other_bonds_since_the_reactants": "Co51–H66, Co53–Si65, Co56–Si65 and Co63–H66 formed"}]}, "structures": {"about": "Positions in Å of the reacting groups and the atoms that hold them, with the vacuum along +z. The slab is periodic in its plane, so two bonded atoms may be printed a cell apart. The minima and saddles are r²SCAN+rVV10's.", "the path's start": "Co51 -1.23 4.98 11.99; Co52 -2.46 7.11 12.01; Co53 -1.23 9.25 11.99; Co56 0.00 7.11 11.99; Co63 -3.70 4.98 11.99; Si65 -2.56 7.20 16.62; H66 -2.37 6.88 15.16; C67 -4.40 7.31 16.96; H68 -4.91 6.38 16.72; H69 -4.87 8.11 16.39; H70 -4.57 7.52 18.02; C71 -1.74 8.84 16.98; H72 -2.18 9.65 16.40; H73 -0.67 8.81 16.76; H74 -1.85 9.10 18.04; C75 -1.79 5.85 17.65; H76 -0.72 5.75 17.45; H77 -1.91 6.07 18.71; H78 -2.26 4.88 17.46", "the path's end": "Co51 -1.23 4.96 12.01; Co52 -2.46 7.13 12.11; Co53 -1.24 9.24 12.04; Co56 0.01 7.13 12.06; Co63 -3.70 4.98 12.01; Si65 -1.30 8.10 14.28; H66 -2.48 5.63 13.03; C67 -2.95 7.77 15.15; H68 -3.40 6.81 14.92; H69 -3.68 8.56 14.92; H70 -2.74 7.80 16.23; C71 -0.77 9.79 14.98; H72 -1.42 10.61 14.70; H73 0.26 10.06 14.72; H74 -0.82 9.67 16.08; C75 -0.07 6.88 15.04; H76 0.94 6.92 14.61; H77 0.02 7.16 16.10; H78 -0.42 5.85 14.98"}, "run_times": ["search for the step's paths with the learned potential PET-OMat and D3(BJ) (78 atoms): 1,435 s on 16 vCPUs (AMD EPYC).", "first guesses at the step's saddles with the learned potential PET-OMat and D3(BJ) (78 atoms): 249 s on 16 vCPUs (AMD EPYC).", "searches for saddles and their ends with a learned potential, and not DFT, 3 runs (78 atoms): 21 to 43 s each on one shared H100.", "turning groups about their bonds, with no energies: 3 s on 4 vCPUs (AMD EPYC).", "relaxations with a learned potential, and not DFT, 2 runs (78 atoms): 16 to 49 s each on one shared H100.", "checks of the proposed structures with the learned potential PET-OMat and D3(BJ), 2 runs (78 atoms): 19 to 56 s each on 8 vCPUs (Intel Xeon).", "r²SCAN+rVV10 relaxation in our DFT code, with the learned potential PET-OMat choosing the steps, 9 runs (64 to 78 atoms): 420 to 1,492 s each on 16 vCPUs (AMD EPYC, Intel Xeon).", "r²SCAN+rVV10 single point in our DFT code, with a search for lower electronic states, 11 runs (64 to 78 atoms): 327 to 680 s each on 16 vCPUs (AMD EPYC, AMD EPYC 9755, Intel Xeon, Intel Xeon 6975P-C).", "r²SCAN+rVV10 relaxation of a molecule in our DFT code, with the learned potential PET-MAD choosing the steps (14 atoms): 23 s on 8 vCPUs (AMD EPYC).", "r²SCAN+rVV10 single point of a molecule in our DFT code, with a search for lower electronic states (14 atoms): 24 s on 8 vCPUs (AMD EPYC).", "r²SCAN+rVV10 search for saddles and their ends in our DFT code, with the learned potential PET-OMat choosing the steps (78 atoms): 9,824 s on 16 vCPUs (AMD EPYC).", "search for the lowest product with the learned potential PET-OMat and D3(BJ) (78 atoms): 186 s on 16 vCPUs (Intel Xeon).", "rev-vdW-DF2 single point in our DFT code, with a search for lower electronic states, 3 runs (64 to 78 atoms): 199 to 333 s each on 16 vCPUs (AMD EPYC, Intel Xeon, Intel Xeon 6975P-C).", "RPBE single point in our DFT code, with a search for lower electronic states, 3 runs (64 to 78 atoms): 207 to 240 s each on 16 vCPUs (AMD EPYC, AMD EPYC 9755).", "rev-vdW-DF2 single point of a molecule in our DFT code, with a search for lower electronic states (14 atoms): 39 s on 8 vCPUs (Intel Xeon).", "RPBE single point of a molecule in our DFT code, with a search for lower electronic states (14 atoms): 25 s on 8 vCPUs (Intel Xeon).", "r²SCAN+rVV10 force constants by finite differences in our DFT code, 2 runs (64 to 78 atoms): 663 to 5,483 s each on 16 vCPUs (AMD EPYC, Intel Xeon 6975P-C).", "r²SCAN+rVV10 force constants by finite differences in our DFT code (14 atoms): 461 s on 8 vCPUs (Intel Xeon)."]}